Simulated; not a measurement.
{"formula": "Sr2LaAu2", "space_group": "P4/mbm", "property": "relaxed structure and formation energy", "method": {"name": "r²SCAN", "program": "our DFT code", "known_error": "On alloys and other crystals with few anions or none in our tests, it missed measured formation enthalpies by 0.05 eV per atom and volumes by 1.5% on average. Its competing phases and elements may have used any of our builds. Put on one zero, their energies agreed within 0.13 meV per atom in nine of ten, but about one magnetic run in fifty ended in another state."}, "notes": ["A learned potential took the relaxation's first steps, and DFT finished it. No distortion of lower symmetry was looked for, except any that an order of spins or orbitals brings, so the crystal may be unstable against one.", "The values with spin–orbit coupling rest on a further run, with no atom moved. All the others leave it out. In our tests on six compounds, our DFT code and VASP differed by 0.01 eV per atom on average in the coupling's effect on the formation energy.", "The hull is built from a list of measured and predicted phases of these elements, in the same method. Most of those were relaxed by a learned potential and then loosely by DFT, which in a few left the potential's cell as it was.", "In our tests the cohesive energies of 22 transition metals missed by 0.4 eV per atom on average, and a compound carries its elements' errors in proportion.", "The states at the Fermi level are averaged over about 0.1 eV.", "The formation energy is relative to fcc Sr (ferromagnetic in r²SCAN, unlike the real metal; the moments lower that metal by about 8 meV per Sr atom), double hcp La and fcc Au.", "Our list of phases has no other structure of this formula, so none was compared."], "values": {"formation_energy_eV_per_atom": -0.645, "energy_above_hull_meV_per_atom": 69, "cohesive_energy_eV_per_atom": 3.52, "band_gap_eV": 0.0, "states_at_fermi_level_per_eV_per_atom": 0.89, "unenhanced_sommerfeld_coefficient_mJ_per_K2_per_mol_of_atoms": 2.1, "density_g_per_cm3": 7.52, "volume_Å3_per_atom": 31.27, "magnetic_order": "none", "formation_energy_with_spin_orbit_eV_per_atom": -0.656, "band_gap_with_spin_orbit_eV": 0.0, "states_at_fermi_level_with_spin_orbit_per_eV_per_atom": 0.85, "dimensions_of_bonding": 3, "is_polar": false, "nearest_neighbours_Å": {"Au–Au": 3.11, "La–Au": 3.19, "Sr–Au": 3.31}, "neighbours": {"Sr": "6 Au (2 at 3.31 and 4 at 3.38 Å), 1 Sr at 3.77 Å and 4 La at 3.85 Å", "La": "4 Au at 3.19 Å and 8 Sr at 3.85 Å [distorted cuboctahedron]", "Au": "1 Au at 3.11 Å, 2 La at 3.19 Å and 6 Sr (2 at 3.31 and 4 at 3.38 Å)"}, "lowest_mixture_of_other_formulas": [{"formula": "Sr2Au", "space_group": "Pbca", "share_of_atoms": 0.6, "formation_energy_eV_per_atom": -0.59, "structure_is_by_analogy": true}, {"formula": "LaAu", "space_group": "Cmcm", "share_of_atoms": 0.4, "formation_energy_eV_per_atom": -0.9, "structure_is_from": "the Materials Project"}], "energy_above_that_mixture_meV_per_atom": 69}, "structure": {"cell": {"a": 8.182, "c": 4.671}, "sites": [["Sr", "4g", 0.1627, 0.6627, 0], ["La", "2b", 0, 0, 0.5], ["Au", "4h", 0.3658, 0.8658, 0.5]], "relaxed_in": "r²SCAN", "before_relaxation": {"source": "a calculated one from the Alexandria database", "space_group": "P4/mbm", "cell": {"a": 8.285, "c": 4.63}, "sites": [["Sr", "4g", 0.1611, 0.6611, 0], ["La", "2b", 0, 0, 0.5], ["Au", "4h", 0.3606, 0.8606, 0.5]]}}, "notes_on_the_results": {"notes": ["No lower state came from starting with parallel or opposed spins."]}, "run_times": {"relaxation_and_ground_state": ["The learned potential PET-MAD, first guess at the structure, which DFT may not use (10 atoms): 16 s on 4 vCPUs (AMD EPYC).", "Our DFT code, r²SCAN single point, 8 runs (10 atoms): from 10 s (108 k-points, light settings) to 21 s (108 k-points, spin-polarised, light settings) on 4 vCPUs (AMD EPYC), summing to 2.2 min.", "Our DFT code, r²SCAN single point, 3 runs (20 atoms, spin-polarised, light settings): from 16 s (54 k-points) to 31 s (64 k-points) on 16 vCPUs, summing to 64 s.", "Our DFT code, r²SCAN relaxation (10 atoms, 128 k-points, 5 steps): 8 s on 16 vCPUs (AMD EPYC).", "Our DFT code, r²SCAN single point with band energies (10 atoms, 160 k-points, bands at 93 k-points): 15 s on 16 vCPUs (AMD EPYC).", "Our DFT code, r²SCAN single point with density of states (10 atoms, 54 k-points, 432-point k-mesh for the density of states): 19 s on 4 vCPUs (AMD EPYC).", "Our DFT code, r²SCAN+SOC single point with density of states (10 atoms, 54 k-points, 432-point k-mesh for the density of states): 30 s on 16 vCPUs (AMD EPYC).", "Together these used 42 vCPU-minutes."]}}